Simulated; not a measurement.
{"defect": "a dangling bond on Si, backed by three C", "passivant": "F", "place": "0.8 Å into the 4H-SiC from interface 2, 4H-SiC(11-20) under SiO₂", "stack": "SiO₂ on 4H-SiC(11-20)", "series": ["one dangling bond's passivants (at H164, a dangling bond on Si, backed by three C) in a stack of SiO₂ on 4H-SiC(11-20), by the passivant", "F on the dangling bonds in a stack of SiO₂ on 4H-SiC(11-20)"], "model": "The clean cell has 247 atoms and is 10.7 × 10.1 Å in the plane. It repeats 15 Å of 4H-SiC and 11 Å of amorphous SiO₂, with no vacuum. In the plane the 4H-SiC has r²SCAN's lattice constant (a = 3.078 Å). The film is one small, fully bonded network of about 2.2 g/cm³, which stands in for the glass. Interface 1 has seven Si–O, four C–Si and three C–O bonds to the film. Interface 2 has seven Si–O, five C–Si and two C–O bonds to the film. The cell is one of 48 networks that were annealed by switching bonds under a model of springs, with four H atoms on chosen sorts of site. The learned potential PET-MAD relaxed the lowest, and r²SCAN chose among eight for a low energy, a clean gap, a small field in the channel and a usual density. The cell was aged until 47 anneals and pushes with PET-MAD proposed nothing that r²SCAN put 0.01 eV lower. r²SCAN then relaxed its atoms and its period. A real interface has many local structures, and this is only one.", "method": "Plane-wave PAW DFT in our DFT code, with waves that fade out about a cutoff of 510 eV and end at 561, the one k-point (¼, ¼, ¼) and 0.01 eV of Gaussian smearing. The meta-GGA r²SCAN and the screened hybrid HSE06 each relaxed all the atoms, at a fixed lattice. The learned potential PET-MAD, which knows no charge, relaxed 12 starts of the bare defect and 40 with the passivant, and proposed their forms. Rough neutral single points, and then the relaxed states' orbitals, suggested which charges could be stable with the Fermi level between about -1.6 and 4.7 eV on HSE06's scale below. No charge past ±4 was tried, nor past ±2 in a cell that differs from the clean one only by an O atom or an added H. r²SCAN relaxed the likeliest forms, and any that were built by rule, with the charge +1, 0 or −1 when bare and 0 with the passivant. In each charge that the passivated one held, it also relaxed any new form among the lowest two that another learned potential found from those forms and 32 or more distortions. For the passivated defect that search had two rounds, whose starts and forms are counted together, repeats included. The second had more and other distortions, and handed up to twice as many forms to r²SCAN. HSE06 relaxed the lowest of them, and further starts. Each charge's lowest state was then solved again with a free spin and a search for lower electronic states. A charge counts only if it stays at the defect, and its periodic images are removed by this study's own solution of Komsa and Pasquarello's model for layered dielectrics. The single points are only of the charges that HSE06 holds. So small a cell can't show a shallow level. A layer's band edges are calculated apart, in the same functional on a k-mesh, and lined up by the potential at its inner atoms. They are the bulk material's, and lack a thin layer's confinement, though a monolayer's are those of the lone sheet. A crystal's have r²SCAN's shift from spin–orbit coupling, which nothing else has, and a glass's lie in the tails of its bands. No energy has vibrations or temperature.", "known_errors": "Against 10 measured activation energies of H₂'s reaction with dangling bonds and of the H's loss, with zero-point terms, HSE06 was 0.35 eV off on average (16% of their size). That missed our marks, but beat predicting no change between like cases. The others' mean misses were: HISS 0.36 eV (17%), r²SCAN 0.39 eV (18%). At the Si and Ge of a channel, its barriers counted from H₂ in the gas were on average 0.33 eV too low (21%), and its energies to free an H atom 0.48 eV too high (18%). Some of the measured barriers count from H₂ dissolved in the oxide, which could move that first error by 0.1 eV (6%) either way. Those are all in Si, SiGe, SiC or SiO₂, and no other material's, passivant's or step's energy was checked. r²SCAN's anharmonic X–H stretches were on average 2.6% from 12 measured ones, some of them on free surfaces. That failed our check, as it did no better between like cases than predicting no change. Against 10 measured levels of dangling bonds at Si and SiC under SiO₂, HSE06 was 0.58 eV off on average (28% of the gap). That failed our check, as it did no better between like cases than predicting no change. On Si its +1/0 levels were on average 0.31 eV too low (28%), and its 0/−1 levels 0.13 eV too high (12%). On SiC those of a C adatom over a second-layer C, which may not be the measured centre, were 2.01 eV too high (62%). On the hollow site, which was tried afterwards, its +1/0 level was 0.43 eV too low (13%), and its 0/−1 level 0.92 eV too high (28%). Against 46 measured levels of main-group defects in bulk crystals, placed in the middle of such stacks' channels, HSE06 gave a value for 43, and was 0.13 eV off on average (7% of the gap). That missed our marks, but beat predicting no change between like cases. Against 24 measured levels of transition metals placed likewise, HSE06 was 0.18 eV off on average (13% of the gap). That passed our check. Against 9 measured levels in insulators, which are less surely assigned, HSE06 gave a value for 7, and was 0.54 eV off on average (8% of the insulator's calculated gap), mostly too low. That missed our marks, but beat predicting no change between like cases. Against 36 measured valence offsets at insulators, HSE06 was 0.73 eV off on average (36% of their size), mostly too low. That missed our marks, but beat predicting no change between like cases. HSE06's isotropic hyperfine couplings were a median of 22% from 9 measured ones. That missed our marks, but beat predicting no change between like cases. A 4×4 k-mesh moved r²SCAN's formation energies of seven defects by up to 0.03 eV (about 1%) in a stack on Si that is 12 Å wide, and a Si vacancy's by 0.18 eV (about 5%) in one of 11 Å. The search for forms had one round unless the method says two, and it can miss a lower one, above all in a glass. After one round, a harder search put some charge over 0.1 eV lower in r²SCAN in 18 of 70 random defects, by 0.55 eV on average (19% of those formation energies) and up to 1.3. After two, a third round did so in 8 of 50 others, by 0.47 eV on average (23% of those formation energies) and up to 1.0. A state with fewer than two unpaired electrons had our DFT code's light search for lower electronic states, and its standard one lowered none of 180 such states. In 139 defects, VASP's r²SCAN levels on the same structures differed by 0.02 eV on average (0.8% of the first layer's HSE06 gap). In 73 cases drawn at random, a wider search from another seed found a passivated form over 0.1 eV lower in r²SCAN for 21, by up to 3.44 eV (74% of its binding energy). In 69 cases, VASP's r²SCAN binding energy on the same structures differed by 0.03 eV on average (0.5%).", "notes": ["The stack was built round an H atom at this site, so a larger passivant may have less room than one that was there as the insulator grew.", "In each charge the search preferred forms in which the passivant stays as a cap on that atom. One with other bonds can be lower.", "The lone interstitial: In HSE06's charge +1 it brings the new bonds C90–F248 and Si103–F248. In HSE06's charge −1 it brings the new bonds Si71–F248, Si83–F248 and Si103–F248.", "With the passivant: No other charge was run, as no form had an orbital at the defect that could take one in that range. This cell can't show a shallow level."], "conventions": "Edges, levels and orbitals count from each functional's own valence edge of 4H-SiC, where that layer comes nearest to the bare defect, though a lone interstitial inside that layer counts from the edge at its own place. A built-in field makes that edge vary with depth, which moves any energy that changes the charge. A binding energy is what it takes to remove the passivant, and a reaction energy is negative where passivation gives energy off. An energy at an edge or at mid-gap has the Fermi level there in 4H-SiC, and each defect in its lowest held charge. Atoms keep their numbers in the clean stack, added ones follow those, and z runs across the layers. Each near atom is at its periodic image nearest the defect, so a bond may cross the cell's edge. An IAO charge is an atom's charge in our DFT code's intrinsic atomic orbitals.", "band_edges_eV": {"HSE06": {"4H-SiC": {"valence": 0.0, "conduction": 3.13}, "amorphous SiO₂": {"valence": -2.11, "conduction": 5.36}}, "HISS": {"4H-SiC": {"valence": 0.0, "conduction": 3.67}, "amorphous SiO₂": {"valence": -2.43, "conduction": 6.11}}, "TASK": {"4H-SiC": {"valence": 0.0, "conduction": 2.96}, "amorphous SiO₂": {"valence": -1.93, "conduction": 6.57}}, "r²SCAN": {"4H-SiC": {"valence": 0.0, "conduction": 2.6}, "amorphous SiO₂": {"valence": -1.69, "conduction": 4.68}}, "G₀W₀ from HSE06, in the bulk crystal, on HSE06's scale, with no like correction to the defect's levels": {"known_error": "G₀W₀'s edges aren't shown to be better than the hybrids'. It has no vertex terms or vibrations, its gap of Si is 1.41 eV, or 26% over the 1.12 measured at room temperature, and a start from r²SCAN made seven crystals' gaps 6 to 15% narrower.", "4H-SiC": {"valence": -0.68, "conduction": 3.01}}}, "binding_energy_eV": {"against a free F atom": {"with both in charge 0": {"HSE06": 5.85, "HISS": 6.03, "r²SCAN": 6.08}, "at the valence edge": {"HSE06": 4.16, "HISS": 4.04, "r²SCAN": 4.84}, "at mid-gap": {"HSE06": 5.73, "HISS": 5.88, "r²SCAN": 6.08}, "at the conduction edge": {"HSE06": 5.66, "HISS": 5.78, "r²SCAN": 6.05}}, "against interstitial F, as found at one place 5.7 Å into the 4H-SiC": {"at the valence edge, where HSE06 gives that the charge +1": {"HSE06": 4.24, "r²SCAN": 5.11}, "at mid-gap, where HSE06 gives that the charge −1": {"HSE06": 6.14, "r²SCAN": 6.12}, "at the conduction edge, where HSE06 gives that the charge −1": {"HSE06": 4.5, "r²SCAN": 4.78}}}, "reaction_energy_at_mid-gap_eV": {"exchanging atoms with F₂ molecules": {"HSE06": -4.95, "HISS": -5.23, "r²SCAN": -5.23}, "from HF, giving off 1/2 H₂": {"HSE06": -2.05, "HISS": -2.19, "r²SCAN": -2.41}}, "effect on the gap of 4H-SiC": {"bare, it has a deep level in the gap; with the passivant, it is neutral across the gap": ["HSE06", "HISS", "r²SCAN"]}, "lowest_held_charges_as_the_Fermi_level_rises_through_that_gap": {"bare": {"HSE06": ["+1", "0", "−1"], "HISS": ["+1", "0", "−1"], "TASK": ["+1", "0", "−1"], "r²SCAN": ["+1", "0", "−1"]}, "passivated": {"HSE06": ["0"], "HISS": ["0"], "r²SCAN": ["0"]}}, "charge_transition_levels_eV": {"bare": {"+1/0": {"HSE06": 1.69, "HISS": 1.98, "TASK": 1.42, "r²SCAN": 1.24}, "0/−1": {"HSE06": 2.94, "HISS": 3.43, "TASK": 2.84, "r²SCAN": 2.57}}, "passivated": "No deep level was found."}, "agreement_of_the_functionals": {"spread_of_the_binding_energy_at_mid-gap": "0.35 eV, or 6% of HSE06's binding energy", "all_give_the_reaction_with_the_elements_one_sign": true, "all_give_one_effect_on_the_gap": true}, "bare_at_mid-gap_in_HSE06": [{"charge": "+1", "net_spin_moment_mu_B": 0, "atoms": [{"atom": "Si9", "bonds_angstrom": {"C28": 1.79, "C10": 1.804, "C16": 1.81}, "bond_angles_degrees": [116.4, 116.6, 121.7], "iao_charge": 1.18, "iao_charge_in_the_clean_stack": 0.91}], "largest_move_of_a_host_atom_angstrom": {"within 5 Å": 0.28, "beyond": 0.13}, "localised_orbitals": [{"eV": 2.23, "spin": "both", "filling": 0.0, "share_on_the_near_atoms": 0.79, "largest_shares": {"Si9": 0.39, "C28": 0.06, "C16": 0.06}}], "included_correction_for_periodic_images_eV": 0.1}], "passivated_in_HSE06": [{"charge": "0", "net_spin_moment_mu_B": 0, "atoms": [{"atom": "F248", "bonds_angstrom": {"Si9": 1.596}, "iao_charge": -0.52}, {"atom": "Si9", "bonds_angstrom": {"F248": 1.596, "C28": 1.832, "C10": 1.85, "C16": 1.862}, "bond_angles_degrees": [102.6, 105.2, 108.0, 110.6, 112.2, 117.3], "iao_charge": 1.33, "iao_charge_in_the_clean_stack": 0.91}], "new_bonds_angstrom": {"Si9–F248": 1.6}, "largest_move_of_a_host_atom_angstrom": {"within 5 Å": 0.22, "beyond": 0.13}, "included_correction_for_periodic_images_eV": 0.0, "near_atoms_angstrom": {"F248": [-0.43, -0.26, -0.62], "Si9": [0.43, 0.26, 0.62], "C28": [-0.48, -0.44, 2.05], "C16": [2.15, -0.37, 0.32], "C10": [0.39, 2.11, 0.61], "O200": [1.2, 1.48, -1.9], "Si166": [2.24, 0.22, -1.6], "O214": [0.09, -2.79, -0.97], "Si21": [-2.26, 0.19, 1.96], "O222": [-2.08, 2.01, -0.82], "Si3": [-1.38, 2.7, 0.5], "O208": [1.68, -1.07, -2.38], "Si165": [-2.79, 0.6, -1.25], "Si180": [1.38, 2.7, -0.83], "C8": [-3.13, -0.4, 0.36], "O224": [-2.04, -0.14, -2.45], "Si41": [0.4, 0.2, 3.58], "Si29": [3.08, 0.25, 1.93], "Si23": [1.31, 2.74, 2.1]}}], "run_times": ["r²SCAN relaxation in our DFT code, 28 runs (246 to 248 atoms): 31 to 363 s each on 16 vCPUs (AMD EPYC, AMD EPYC 9755, AMD EPYC 9R45, Intel Xeon, Intel Xeon 6975P-C).", "search of the defect's forms with the learned potential PET-MAD, 5 runs (246 to 248 atoms): 152 to 456 s each on 16 vCPUs (AMD EPYC, Intel Xeon).", "r²SCAN single point with a search for lower states in our DFT code, 9 runs (246 to 248 atoms): 63 to 162 s each on 16 vCPUs (AMD EPYC, Intel Xeon, Intel Xeon 6975P-C).", "r²SCAN rough single points on the proposed forms in our DFT code, 11 runs (246 to 248 atoms): 43 to 166 s each on 16 vCPUs (AMD EPYC, Intel Xeon).", "HSE06 relaxation in our DFT code, 5 runs (247 to 248 atoms): 136 to 558 s each on 16 vCPUs (AMD EPYC, AMD EPYC 9R45, Intel Xeon).", "HSE06 single point with a search for lower states in our DFT code, 4 runs (246 to 247 atoms): 26 to 31 s each on one H200.", "HSE06 relaxation in our DFT code (246 atoms): 14 s on one H100.", "HSE06 relaxation in our DFT code, 2 runs (246 atoms): 12 to 18 s each on one H200.", "HISS single point with a search for lower states in our DFT code, 4 runs (246 to 247 atoms): 40 to 70 s each on one H200.", "TASK single point with a search for lower states in our DFT code, 4 runs (246 to 247 atoms): 67 to 136 s each on 16 vCPUs (AMD EPYC).", "relaxations with a learned potential, and not DFT, 8 runs (247 to 248 atoms): 6 to 13 s each on one shared H100.", "HSE06 single point with a search for lower states in our DFT code, 4 runs (247 to 248 atoms): 571 to 1,649 s each on 16 vCPUs (AMD EPYC, AMD EPYC 9755, Intel Xeon).", "HISS single point with a search for lower states in our DFT code (247 atoms): 1,486 s on 16 vCPUs (Intel Xeon)."]}